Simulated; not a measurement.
{"formula": "GdPtSb", "space_group": "F-43m", "property": "magnetocrystalline anisotropy and orbital moments", "method": {"name": "r²SCAN with spin–orbit coupling, in the projected form, by second variation, and then self-consistently", "program": "dft", "known_error": "On insulators of Gd and Eu in our tests, the results that passed our checks missed the measured anisotropy by up to 0.4 meV for each such atom. r²SCAN has no unique form for spins that can tilt. On 60 random magnets with small cells, in the DFT code but with older PAW data and coarser k-meshes, the spin–orbit part in its multicollinear form, which we trust less, differed from the projected form's by a median of 21%, and had the other sign for 6."}, "notes": ["In the calculated order, spins are opposed in half of the Gd–Gd pairs at 4.69 Å and in all at 6.63 Å. The real crystal's pattern can be another.", "A half-filled f shell has next to no orbital moment, so its own anisotropy is small. In our tests on gadolinium and on compounds of it and of europium, the results that passed our checks missed the measured anisotropy by up to 0.4 meV for each such atom in insulators, in r²SCAN, and by up to 1.8 in metals, in PBEsol.", "The anisotropy is for 0 K, and includes the dipolar energy. We haven't tested the orbital moments against measurements.", "The remaining notes are on the crystal's structure and ground state.", "The ground state's two gaps alone don't show whether spin–orbit coupling has inverted the bands.", "With spin–orbit coupling a gap in r²SCAN is usually too narrow, unless the bands are inverted, so it needn't be nearer the real one than the gap without.", "r²SCAN can choose the wrong magnetic order, or give one to a crystal that really has none."], "caution": "The crystal's structure or ground state is in some doubt; see the notes after the results.", "structure": {"cell": {"a": 6.629}, "sites": [["Gd", "4a", 0, 0, 0], ["Pt", "4c", 0.25, 0.25, 0.25], ["Sb", "4b", 0.5, 0.5, 0.5]], "relaxed_in": "r²SCAN", "starting_structure": "a calculated one from the Materials Project"}, "values": {"anisotropy_constant_MJ_per_m3": -0.91, "anisotropy_energy_meV_per_magnetic_atom": -0.41, "easy_plane_at_right_angles_to": "[1 −1 1]", "direction_is_clear_of_the_known_error": true, "orbital_moments_μB": {"spins along [1 −1 1]": {"Gd": 0.001, "Pt": 0.015}, "spins along [110]": {"Gd": 0.005, "Pt": 0.004}}}, "ground_state": {"method": "r²SCAN", "program": "dft", "energy_above_hull_meV_per_atom": 0, "magnetic_order": "antiferromagnetic"}, "notes_on_the_results": {"notes": ["Spin–orbit coupling is added to the collinear state by second variation, and then self-consistently. In r²SCAN the spin moments within atomic spheres are Gd ±7.04, Pt ±0.03 μB. Without spin–orbit coupling, and on a rough k-mesh, the gap is about 0.4 eV. With the coupling, the narrowest in the self-consistent runs is 0.19 eV.", "The spins lie in the plane at right angles to [1 −1 1]. Along [1 −1 1] they cost 0.41 meV per magnetic atom more, so K = −0.91 MJ/m³, to within about 0.01 from the k-points and their smearing. The order has less symmetry than the crystal, and this is for the domain whose spins are reversed by the shortest step along [101] and kept by that along [011].", "In meV per magnetic atom, the energy along [110] less that along [1 −1 1] is made of −0.214 from spin–orbit coupling in second variation, +0.005 from making it self-consistent and −0.203 from the dipolar fields between the atoms (without a sample's shape). Half the change in each element's spin–orbit energy is Gd −0.015, Pt −0.206, Sb +0.011. That splits what two elements cause together equally between them, and would add up to the first part if second order were exact.", "Orbital moments are means over a site's atoms, projected on orthogonalised (Löwdin) atomic orbitals, in second variation, and positive where parallel to the atom's spin.", "The dipolar part is summed over the spin density of the run without spin–orbit coupling. It leaves out each atom's field on itself, taking an atom to be all the points that lie nearest to it. With touching spheres as the atoms, it would be −0.202 meV per magnetic atom, in place of −0.203.", "In its projected form, r²SCAN sees the spin density only along the direction that is being tested, so a tilt of the spins away from that direction has no exchange field.", "The finest k-mesh has 864 points, with a smearing of 0.05 eV. The directions are compared by their free energies at that smearing. The PAW data and the cutoff, of 627 eV, are the defaults of the DFT code.", "The remaining notes are on the crystal's structure and ground state.", "Learned potentials relaxed some other structures of this formula and put them higher, and DFT didn't calculate them, so one may still be lower.", "Without spin–orbit coupling, a narrow gap in r²SCAN of a compound of Sb, Te, Hg or Tl can be too wide as well as too narrow."]}, "run_times": {"this_property": ["r²SCAN single point (6 atoms, 108 k-points, spin-polarised): 9 s on 8 vCPUs (Intel Xeon).", "NumPy and SciPy, dipolar sum over the spin density: 2 s on 8 vCPUs (Intel Xeon).", "r²SCAN single point with force-theorem magnetic anisotropy, continued from the converged state (6 atoms, 108 k-points, 864-point k-mesh for the non-self-consistent bands, spin-polarised): 63 s on 8 vCPUs (Intel Xeon).", "r²SCAN+SOC single point, 2 runs (6 atoms, 864 k-points, non-collinear): 81 s to 3.2 min each on 8 vCPUs (Intel Xeon).", "Together these used 46 vCPU-minutes."]}}